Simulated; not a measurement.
{"formula": "Au2Br3Cl", "space_group": "P-1", "property": "relaxed structure and formation energy", "method": {"name": "r²SCAN+rVV10", "program": "dft", "known_error": "On crystals of molecules or chains in our tests, it missed measured formation enthalpies by 0.07 eV per atom and volumes by 3% on average. Its competing phases and elements may have used any of our builds. Put on one zero, their energies agreed within 0.13 meV per atom in nine of ten, but about one magnetic run in fifty ended in another state."}, "notes": ["The values with spin–orbit coupling rest on a further run, with no atom moved. All the others leave it out.", "The hull is built from a list of measured and predicted phases of these elements, in the same method. Most of those were relaxed by a learned potential and then loosely by DFT, which in a few left the potential's cell as it was.", "In our tests the cohesive energies of 22 transition metals missed by 0.4 eV per atom on average, and a compound carries its elements' errors in proportion.", "A label such as Au1 counts that element's sites, in the structure's order.", "The formation energy is relative to fcc Au, solid Br₂ and Cl₂ molecules.", "Our list of phases has no other structure of this formula, so none was compared."], "caution": "Some of these results are doubtful; see the notes after them.", "structure": {"cell": {"a": 3.914, "b": 7.856, "c": 11.43, "alpha": 83.53, "beta": 70.7, "gamma": 82.58}, "sites": [["Au", "2i", -0.1093, -0.0002, 0.3938], ["Au", "2i", 0.1672, 0.6601, 0.8734], ["Br", "2i", 0.0445, 0.6297, 0.1069], ["Br", "2i", 0.2589, 0.6916, 0.646], ["Br", "2i", 0.1187, 0.7012, 0.3834], ["Cl", "2i", 0.3904, 0.9188, 0.8648]], "relaxed_in": "r²SCAN+rVV10", "before_relaxation": {"source": "a calculated one from the Alexandria database", "space_group": "P-1", "cell": {"a": 4.749, "b": 8.144, "c": 11.348, "alpha": 82.97, "beta": 79.63, "gamma": 80.87}, "sites": [["Au", "2i", 0.0706, 0.0091, 0.3715], ["Au", "2i", 0.1598, 0.6611, 0.8899], ["Br", "2i", 0.0768, 0.5894, 0.1208], ["Br", "2i", 0.2345, 0.722, 0.664], ["Br", "2i", 0.3857, 0.7462, 0.3849], ["Cl", "2i", 0.3998, 0.8804, 0.9068]]}}, "values": {"formation_energy_eV_per_atom": -0.174, "energy_above_hull_meV_per_atom": 46, "cohesive_energy_eV_per_atom": 2.4, "band_gap_eV": 0.11, "gap_is_direct": false, "least_direct_gap_eV": 0.21, "density_g_per_cm3": 6.77, "volume_Å3_per_atom": 27.33, "magnetic_order": "none", "formation_energy_with_spin_orbit_eV_per_atom": -0.169, "band_gap_with_spin_orbit_eV": 0.11, "least_direct_gap_with_spin_orbit_eV": 0.21, "dimensions_of_bonding": 1, "is_polar": false, "nearest_neighbours_Å": {"Au–Cl": 2.29, "Au–Br": 2.4}, "neighbours": {"Au1": "2 Br at 2.40 and 2.45 Å (167° apart) and 1 Au at 2.83 Å [1 more Br at 3.64 Å]", "Au2": "1 Cl at 2.29 Å and 3 Br (1 at 2.48, 1 at 2.49 and 1 at 2.54 Å) [AuClBr₃ square]", "Br1": "2 Au at 2.48 and 2.54 Å (92° apart)", "Br2": "2 Au at 2.45 and 2.49 Å (103° apart)", "Br3": "1 Au at 2.40 Å", "Cl": "1 Au at 2.29 Å"}, "lowest_mixture_of_other_formulas": [{"formula": "AuBr3", "space_group": "P2_1/c", "share_of_atoms": 0.667, "formation_energy_eV_per_atom": -0.172, "structure_is_from": "the Materials Project"}, {"formula": "AuCl2", "space_group": "P-1", "share_of_atoms": 0.25, "formation_energy_eV_per_atom": -0.421, "structure_is_from": "the Materials Project"}, {"formula": "Au", "share_of_atoms": 0.083}], "energy_above_that_mixture_meV_per_atom": 46}, "notes_on_the_results": {"notes": ["DFT reaches this structure both by itself and after a learned potential has taken the relaxation's first steps. No distortion of lower symmetry was looked for, except any that an order of spins or orbitals brings, so the crystal may be unstable against one.", "With a gap as narrow as this crystal's, r²SCAN+rVV10 can put the wrong valley lowest, as it does in Ge.", "The crystal's relaxation moved far from the starting structure.", "Through its 2 Br, Au1 shares a corner with 1 Au (Au–Br–Au 103°). Through its 3 Br and 1 Cl, Au2 shares an edge with 1 Au, and a corner with 1 Au (Au–Br–Au 103°).", "The strongest bonds, judged by their lengths, form chains, and the shortest contact between those is Au–Au at 3.22 Å.", "No moments survive from a start with parallel spins.", "The band gap is indirect, from a point near k = (0.2, −0.29, 0.07) to the zone-boundary point k = (0.5, 0, 0). The least direct gap lies at a point near k = (0.44, −0.02, 0.02). Here k is in the reciprocal axes of the conventional cell.", "Spin–orbit coupling changes the gap by at most a third, and on average narrows the direct gaps by under a third of the least one, so the bands are taken not to be inverted by it.", "In r²SCAN+rVV10, a gap as narrow as this crystal's is often half the real one, or less."]}, "run_times": {"relaxation_and_ground_state": ["The learned potential PET-MAD, first guess at the structure, which DFT may not use (12 atoms): 15 s on 4 vCPUs (Intel Xeon).", "r²SCAN+rVV10 single point, 6 runs (12 atoms): from 5 s (128 k-points) to 14 s (24 k-points, spin-polarised) on 16 vCPUs, summing to 66 s.", "r²SCAN+rVV10 single point, 2 runs (12 atoms, 48 k-points): 15 s (light settings) and 18 s on 4 vCPUs (Intel Xeon).", "r²SCAN+rVV10 relaxation, 6 runs (12 atoms): from 11 s (30 k-points, 5 steps) to 95 s (120 k-points, 18 steps) on 16 vCPUs (Intel Xeon), summing to 3.5 min.", "r²SCAN+rVV10 single point with band energies, 4 runs (12 atoms, 72 k-points): from 9 s (bands at 30 k-points) to 31 s (bands at 198 k-points) on 16 vCPUs (Intel Xeon), summing to 64 s.", "r²SCAN+rVV10+SOC single point with band energies, 2 runs (12 atoms, 48 k-points): 31 s (with a search for the band edges over many further k-points) and 34 s (bands at 16 k-points) on 16 vCPUs (Intel Xeon).", "Together these used 1.9 vCPU-hours."]}}